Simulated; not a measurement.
{"formula": "Ni2RhTe4", "space_group": "Imma", "property": "electric field gradients and quadrupole couplings", "method": {"name": "r²SCAN", "program": "our DFT code", "known_error": "In our tests on 74 crystals, 83 quadrupole couplings of various elements lay typically 10% from the measured ones, and within 25% four times in five, though small ones can be far off."}, "notes": ["The gradients are for atoms at rest. Vzz is the tensor's principal value of largest size. A coupling is the size of eQVzz/h, for the isotope's tabulated quadrupole moment Q (Stone, IAEA, INDC(NDS)-0833, 2021). A site's number counts its element's sites in the structure's order.", "Spin–orbit coupling is left out, which can move the gradients at and beside Te. In our tests it moved some heavy elements' by next to nothing, and Bi's in Bi₂Se₃ by over half."], "caution": "Some of these results are doubtful; see the notes after them.", "values": {"sites": {"Ni1": {"Vzz_1e21_V_per_m2": -2.77, "asymmetry": 0.42, "Vzz_axis": "at 59° to its shortest bond (to Te)", "isotope": "61Ni", "quadrupole_coupling_size_MHz": 10.9, "highest_NQR_line_MHz": 5.59}, "Ni2": {"Vzz_1e21_V_per_m2": 1.24, "asymmetry": 0.8, "Vzz_axis": "along a", "isotope": "61Ni", "quadrupole_coupling_size_MHz": 4.84, "highest_NQR_line_MHz": 2.67}, "Rh": {"Vzz_1e21_V_per_m2": -3.33, "asymmetry": 0.08}, "Te1": {"Vzz_1e21_V_per_m2": 5.91, "asymmetry": 0.89}, "Te2": {"Vzz_1e21_V_per_m2": 5.27, "asymmetry": 0.24}}}, "structure": {"cell": {"a": 7.604, "b": 7.638, "c": 10.752}, "sites": [["Ni", "4c", 0.25, 0.25, 0.25], ["Ni", "4e", 0, 0.25, 0.6252], ["Rh", "4a", 0, 0, 0], ["Te", "8h", 0, 0.017, 0.2456], ["Te", "8i", 0.2383, 0.25, 0.01]], "relaxed_in": "r²SCAN", "starting_structure": "a guess, made by putting other elements into another crystal's structure, and relaxing or resizing it with learned potentials"}, "ground_state": {"method": "r²SCAN", "program": "our DFT code", "energy_above_hull_meV_per_atom": 3, "magnetic_order": "none"}, "notes_on_the_results": {"notes": ["At Ni2, a coarser mesh of k-points changes the gradient by 9%.", "By Löwdin's projections, Ni1's d orbitals hold 8.82 electrons, and dxy + dx²−y² − (dxz + dyz)/2 − dz² is −0.07, with z along the axis of Vzz; Ni2's d orbitals hold 8.96 electrons, and dxy + dx²−y² − (dxz + dyz)/2 − dz² is +0.04, with z along the axis of Vzz. These counts move charge from anions to cations, so they compare only between sites with like neighbours, and to about 0.03 electron. A positive imbalance makes Vzz more positive, but uneven p orbitals, which aren't counted, often outweigh it.", "The gradient at Ni1 and Ni2 is less sure than the known error says. In our repeats of gradients over 0.3 × 10²¹ V/m² that passed our other checks, our DFT code's and VASP's sizes differed by over a quarter at 17 of 48 sites of Ni and 12 of 44 of Ir, against 4% of all others.", "At Rh, Te1 and Te2, a coarser mesh of k-points may change the gradient by up to a quarter, or by 0.04 × 10²¹ V/m² where it is small.", "Where the asymmetry is near 1, Vzz's sign and axis say little."]}, "run_times": {"this_property": ["Our DFT code, r²SCAN single point with electric field gradients, 2 runs (14 atoms): 15 s (300 k-points) and 28 s (576 k-points) on 16 vCPUs (AMD EPYC).", "Our DFT code, r²SCAN single point (14 atoms, 300 k-points): 20 s on 16 vCPUs (AMD EPYC).", "Together these used 17 vCPU-minutes."]}}